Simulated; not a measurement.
{"film": "amorphous In–Ga–Zn oxide (In:Ga:Zn = 1:2:1)", "defect": "one H in an oxygen vacancy", "method": "Plane-wave PAW DFT in VASP 6.6.1, with the potentials In_d, Ga_d_GW, Zn, O and H, at 450 eV, in a periodic amorphous cell of about 72 metal atoms, made self-consistent at the one k-point (¼, ¼, ¼). Each run begins with a rough one in PBEsol, which in a charged cell gives a BRMIX warning, as it starts from neutral atoms. Every run is a single point at a structure that r²SCAN relaxed in our DFT code, in a cell that a learned potential had quenched. A defect's structure is a minimum from a search about one site. It needn't be the lowest there, nor its charge the stable one. The cell has one defect for about 100 O, and a uniform background cancels any charge. Its O are matched to the perfect film's by the least movement, which also names any vacant site, and a distance from the defect is from the nearest of that site and its H. r²SCAN and LAK are meta-GGAs, and HSE06 is a screened hybrid. A quadrupole coupling, as NMR sees it, is C_Q = eQV_zz/h, where V_zz is the largest principal value in size of the electric field gradient at the nucleus, with the atoms at rest and no spin. η is that tensor's asymmetry, from 0 to 1, and near 1 the sign of C_Q means little. Q is 2.85783 for ²H, −25.58 for ¹⁷O, 772 for ¹¹⁵In, 107 for ⁷¹Ga and 122 for ⁶⁷Zn, in mb (Pyykkö, Mol. Phys. 116, 1328, 2018), the last good to 8%. The cores are frozen, so their polarisation is left out. The atoms described are any H, any hydroxyl's O, the nearest metal to any H on metal and, where electrons are trapped, the nearby metal or pair of metals whose spheres gain most s electrons in r²SCAN. Beside an H, those must also match the metals that hold the electrons in our DFT code. If that leaves no O or no metal, the most changed one is added, which is that within 4 Å whose 1s level the defect moves most, up or down. In, Ga and Zn count as bonded to O within 2.65, 2.35 and 2.5 Å, and to H within 2.45, 2.2 and 2.25, and H to O within 1.3.", "film's_making": "The film is modelled by 8 cubic, periodic and stoichiometric cells of 171 atoms, with no surface and no hydrogen of their own. A learned potential cooled each from a melt, at 10 K/ps from 1,900 to 700 K, at no pressure. r²SCAN relaxed the cells to zero pressure, though a cube keeps a shear stress of about 1 GPa, and aged them: it put a vacancy (neutral, and +2) or a proton at each O, or a hydride beside each metal atom, relaxed, undid that and relaxed again, and kept any form that was over 0.04 eV lower with no O–O or metal–metal bond. A wider search can still find lower ones. A sputtered or ALD film isn't made so, and its structure may differ.", "known_errors": "Against PySCF's r²SCAN with all electrons in 11 small molecules, the gradients at In, Ga and Zn were on average 10 to 12% too small with the usual potentials, and 2 to 4% with semicore ones, which free the next s and p shells. With either they were about 4% too small at O, and 3% too large at H. In four cells of amorphous InGaZnO₄, semicore potentials raised In's by 10%, Ga's by 9% and Zn's by 4%. No value here is corrected for that. In five defects' cells with the usual potentials, a cutoff of 600 eV or four k-points moved an element's in r²SCAN by under 1% on average. No larger cell was tried, and no second code has repeated a film.", "lab_check": "Against seven measured couplings of Zn, Ga and O in crystalline oxides and hydroxides, r²SCAN's median miss was 20%, which misses our bar of 15%, LAK's 20% and HSE06's 18%. r²SCAN's were 20 to 26% too small at three Ga, 43% at the one Zn, and up to 17% too large at three O. With semicore potentials, which we tried afterwards, its median miss was 18%. We found none at In or H, or in a film.", "series": "Quadrupole couplings: single H atoms in oxygen vacancies in amorphous In–Ga–Zn oxide (In:Ga:Zn = 1:2:1)", "cell": {"name": "cell 7, site 159", "atoms_with_no_defect": "In18 Ga36 Zn18 O99", "side_Å": 12.81, "film's_density_g/cm³": 5.66}, "charge": "−1", "hydrogen_is": "H on metal", "metals_about_the_vacant_site_in_the_perfect_film": "Ga2Zn", "atoms_within_4_Å_of_the_defect_or_described_below,_by_their_numbers_in_this_cell,_xyz_in_Å": "the vacant site: 2.46 -0.91 -2.00; H 170: 0.00 0.00 0.00; In 15: 3.41 0.09 -1.45; Ga 45: -0.88 0.10 -1.39; Ga 21: 2.81 -2.56 -1.41; Zn 56: 0.36 -1.38 1.09; O 141: 0.94 0.39 -2.13; Zn 55: 1.49 -0.40 -3.79; O 132: -0.42 0.05 2.31; O 122: -2.47 0.40 -0.11; O 151: 3.75 -2.83 -3.08; Ga 40: -1.88 0.90 1.55; O 115: -0.95 -2.63 0.14; O 148: 3.48 -0.53 -4.67; O 106: -0.92 -1.52 -2.31; O 98: 1.30 -3.58 -2.07; O 77: 2.04 -2.45 0.50; O 121: 2.94 2.14 -1.60; O 146: 4.14 -0.18 0.52; O 144: 5.06 0.60 -2.91; Ga 33: 0.23 3.17 0.42; In 10: 5.20 -1.40 -3.64; O 156: -1.31 2.68 1.37; Ga 30: 1.30 2.20 -2.44; O 83: -0.02 3.07 -1.42; Ga 20: -0.37 -3.05 -1.53; O 117: -1.79 0.98 -2.79; O 105: 4.28 -3.39 -0.40; O 125: 1.93 2.70 1.05; Ga 42: 3.61 -1.73 1.35; O 162: 0.98 -1.39 -5.30; O 161: 1.05 1.50 -4.41; O 116: 0.14 -2.75 2.59; O 111: 2.49 -1.05 2.75; Ga 49: 0.29 0.70 3.86", "about_this_form": ["A wider search in r²SCAN has since found a lower form at this site and charge.", "Its H is bonded as at charge +1, and metals nearby trap the two further electrons. Except in Ga-rich films with no In, such forms nearly always lie over their site's form at +1 in HSE06, even with the Fermi level at the conduction edge."], "nuclei": [{"nucleus": "²H of atom 170", "is": "an H on metal", "neighbours_(and_how_many_O_each_metal_has)": "Ga at 1.65 Å (4 O), Zn at 1.79 Å (4 O); nearest O at 2.35 and 2.36 Å", "C_Q_MHz": {"r²SCAN": 0.066, "LAK": 0.069, "HSE06": 0.069}, "η": {"r²SCAN": 0.18, "LAK": 0.18, "HSE06": 0.21}}, {"nucleus": "¹⁷O of atom 115", "is": "the most changed O within 4 Å", "neighbours_(and_how_many_O_each_metal_has)": "Ga at 1.82 Å (4 O), Ga at 1.86 Å (4 O), Zn at 2.05 Å (4 O)", "from_the_defect_Å": 2.8, "in_the_perfect_film": "Ga at 1.86 Å (4 O), Ga at 1.93 Å (4 O), Ga at 2.14 Å (5 O), Zn at 2.24 Å (6 O)", "moved_from_there_Å": 0.67, "in_the_perfect_film_in_r²SCAN": {"C_Q_MHz": 3.41, "η": 0.22}, "C_Q_MHz": {"r²SCAN": 6.02, "LAK": 5.7, "HSE06": 6.14}, "η": {"r²SCAN": 0.21, "LAK": 0.22, "HSE06": 0.21}}, {"nucleus": "⁷¹Ga of atom 45", "is": "the nearest metal to an H on metal", "neighbours": "O at 1.86, 1.89, 1.98 and 2.07 Å; H at 1.65 Å; nearest metal Zn at 3.01 Å", "from_the_defect_Å": 1.65, "in_the_perfect_film": "O at 1.84, 1.91, 1.92, 1.97 and 2.14 Å; nearest metal Ga at 2.92 Å", "moved_from_there_Å": 0.51, "in_the_perfect_film_in_r²SCAN": {"C_Q_MHz": 14.8, "η": 0.32}, "C_Q_MHz": {"r²SCAN": -19.5, "LAK": -19.8, "HSE06": -20.0}, "η": {"r²SCAN": 0.63, "LAK": 0.61, "HSE06": 0.63}}, {"nucleus": "¹¹⁵In of atom 15", "is": "a metal with a share of the trapped electrons", "neighbours": "O at 2.10, 2.12, 2.26 and 2.57 Å; nearest metal Ga at 2.72 Å", "from_the_defect_Å": 1.48, "in_the_perfect_film": "O at 2.05, 2.05, 2.07, 2.08 and 2.28 Å; nearest metal Ga at 3.12 Å", "moved_from_there_Å": 0.62, "s_electrons_gained_in_r²SCAN": 0.15, "in_the_perfect_film_in_r²SCAN": {"C_Q_MHz": -84, "η": 0.3}, "C_Q_MHz": {"r²SCAN": -343, "LAK": -356, "HSE06": -368}, "η": {"r²SCAN": 0.64, "LAK": 0.6, "HSE06": 0.62}}, {"nucleus": "⁷¹Ga of atom 21", "is": "a metal with a share of the trapped electrons", "neighbours": "O at 1.93, 1.94, 1.97 and 2.06 Å; nearest metal In at 2.72 Å", "from_the_defect_Å": 1.79, "in_the_perfect_film": "O at 1.88, 1.90, 1.91, 1.98 and 2.00 Å; nearest metal Ga at 2.95 Å", "moved_from_there_Å": 0.12, "s_electrons_gained_in_r²SCAN": 0.07, "in_the_perfect_film_in_r²SCAN": {"C_Q_MHz": -9.5, "η": 0.89}, "C_Q_MHz": {"r²SCAN": 6.5, "LAK": 6.9, "HSE06": 6.7}, "η": {"r²SCAN": 0.81, "LAK": 0.51, "HSE06": 0.74}}], "other_atoms_within_4_Å": {"columns": "the atom (and its neighbours), its distance from the defect in Å, C_Q in MHz in the perfect film in r²SCAN, the same here in r²SCAN, LAK and HSE06, and η here in r²SCAN", "rows": ["Zn 56 (4 O and 1 H, was 6 O) 1.79 -21.4 13.5 13.9 14.0 0.60", "O 141 (InGa2Zn, was Ga2Zn) 2.00 5.06 3.43 3.30 3.60 0.62", "Zn 55 (4 O) 2.10 -36.7 -34.1 -34.4 -35.8 0.06", "O 132 (Ga2Zn) 2.35 5.61 5.40 5.04 5.58 0.55", "O 122 (Ga3) 2.51 5.75 5.75 5.36 5.94 0.15", "O 151 (InGa2) 2.55 5.88 5.41 5.04 5.58 0.35", "Ga 40 (4 O) 2.60 10.0 12.7 12.6 12.9 0.94", "O 148 (InGaZn2, was InGaZn) 2.88 -3.81 -2.49 -2.35 -2.62 0.75", "O 106 (Ga2Zn, was Ga2Zn2) 2.91 1.05 5.29 4.97 5.46 0.13", "O 98 (Ga3) 2.92 6.17 6.27 5.90 6.48 0.34", "O 77 (InGa2Zn) 2.96 1.06 1.55 1.45 1.62 0.56", "O 121 (InGa2) 3.10 3.84 4.45 4.12 4.66 0.37", "O 146 (In2Ga) 3.11 5.02 4.73 4.24 5.00 0.35", "O 144 (In3Zn) 3.13 4.49 3.90 3.59 4.09 0.63", "Ga 33 (4 O) 3.20 13.2 9.6 9.6 10.2 0.87", "In 10 (5 O) 3.23 262 240 236 251 0.28", "O 156 (Ga2Zn) 3.28 5.39 5.66 5.25 5.87 0.57", "Ga 30 (5 O, was 4 O) 3.34 -11.0 12.0 12.1 12.5 0.70", "O 83 (InGa2) 3.38 5.75 5.22 4.93 5.40 0.65", "Ga 20 (4 O) 3.43 -20.8 -19.6 -19.6 -20.5 0.86", "O 117 (Ga2Zn, was Ga2Zn2) 3.46 3.62 4.32 4.05 4.48 0.73", "O 105 (Ga2Zn, was Ga3Zn) 3.47 3.18 3.99 3.82 4.05 0.43", "O 125 (Ga2Zn) 3.48 5.57 5.47 5.14 5.56 0.56", "Ga 42 (4 O, was 5 O) 3.63 16.1 15.5 15.9 16.2 0.48", "O 162 (InGaZn) 3.65 5.37 5.51 5.16 5.68 0.06", "O 161 (Ga2Zn2) 3.69 -4.20 -2.05 1.96 -2.15 0.99", "O 116 (InGaZn2) 3.78 2.67 -2.36 -2.28 -2.40 0.95", "O 111 (Ga3, was Ga3Zn) 3.85 2.79 3.88 3.60 4.06 0.03", "Ga 49 (4 O) 3.93 9.9 -11.7 -11.6 -12.2 0.97"]}, "run_times": ["r²SCAN ground state, with core levels and field gradients, in VASP, 2 runs (171 atoms): 662 to 680 s each on 16 vCPUs (AMD EPYC, Intel Xeon).", "LAK ground state, with core levels and field gradients, in VASP (171 atoms): 748 s on 16 vCPUs (Intel Xeon).", "HSE06 ground state, with core levels and field gradients, in VASP (171 atoms): 4,227 s on 16 vCPUs (Intel Xeon)."]}